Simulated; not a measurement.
{"formula": "LiCdZn2F8", "space_group": "C2/m", "property": "electric field gradients and quadrupole couplings", "method": {"name": "r²SCAN", "program": "dft", "known_error": "In our tests on 74 crystals, none a known magnet or with a U, 83 quadrupole couplings lay typically 10% from the measured ones, but small ones can be far off, and in four salts with nearly degenerate d orbitals Fe's Mössbauer splittings were mostly 1.6 to 3 times too large."}, "notes": ["The gradients are for atoms at rest. Vzz is the tensor's principal value of largest size. A coupling is the size of eQVzz/h, for the isotope's tabulated quadrupole moment Q (Stone, IAEA, INDC(NDS)-0833, 2021). A site's number counts its element's sites in the structure's order.", "The gradients are those of the magnetic state, whose order, uneven filling of the orbitals or slight distortion can give a site a gradient or an asymmetry that the structure's symmetry forbids. Where it makes a site's atoms differ, the largest is given. An NQR line leaves out the hyperfine field of that order, which would split it.", "The remaining notes are on the crystal's structure and ground state.", "Without a U, r²SCAN can turn an insulating oxide or halide with moments into a metal.", "r²SCAN can give a metal moments that are too large, or that the real one lacks, and can choose the wrong order."], "caution": "Some of these results are doubtful; see the notes after them.", "structure": {"cell": {"a": 6.874, "b": 6.593, "c": 6.327, "beta": 91.57}, "sites": [["Li", "2a", 0, 0, 0], ["Cd", "2c", 0, 0, 0.5], ["Zn", "4i", 0.5005, 0, 0.7641], ["F", "4i", 0.3057, 0, 0.0045], ["F", "4i", 0.3202, 0, 0.5091], ["F", "8j", 0.0013, 0.2094, 0.7647]], "relaxed_in": "r²SCAN", "starting_structure": "a calculated one from the Alexandria database"}, "values": {"sites": {"Li": {"Vzz_1e21_V_per_m2": 0.06, "asymmetry": 0.38, "isotope": "7Li", "quadrupole_coupling_size_MHz": 0.061, "highest_NQR_line_MHz": 0.031}, "Cd": {"Vzz_1e21_V_per_m2": -2.92, "asymmetry": 0.79}, "Zn": {"Vzz_1e21_V_per_m2": -1.95, "asymmetry": 0.17, "Vzz_axis": "at 90° to its shortest bond (to F)", "isotope": "67Zn", "quadrupole_coupling_size_MHz": 5.76, "highest_NQR_line_MHz": 1.72}, "F1": {"Vzz_1e21_V_per_m2": -10.2, "asymmetry": 0.78}, "F2": {"Vzz_1e21_V_per_m2": -8.76, "asymmetry": 0.69}, "F3": {"Vzz_1e21_V_per_m2": 12.9, "asymmetry": 0.45}}}, "ground_state": {"method": "r²SCAN", "program": "dft", "energy_above_hull_meV_per_atom": 34, "magnetic_order": "ferromagnetic", "kind_of_order_is_decided_in_this_method": false}, "notes_on_the_results": {"notes": ["At Li, Cd, F1, F2 and F3, a coarser mesh of k-points may change the gradient by up to a quarter, or by 0.04 × 10²¹ V/m² where it is small.", "The remaining notes are on the crystal's structure and ground state.", "The ground state's Fermi level lies about 0.4 eV below a gap of about 4.7 eV, with 1 hole between them for every 12 atoms."]}, "run_times": {"this_property": ["r²SCAN single point with electric field gradients, 2 runs (12 atoms, spin-polarised): 81 s (640 k-points) and 83 s (1,372 k-points) on 16 vCPUs (Intel Xeon)."]}}